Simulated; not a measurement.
{"formula": "MnRuRhSb", "space_group": "F-43m", "property": "vacancy", "of": {"defect": "Mn vacancy", "charge": 0}, "method": {"name": "r²SCAN supercell, relaxed in a fixed cell", "program": "dft", "known_error": "In 25 pure metals the vacancy's energy was 0.3 eV from the measured one on average and up to 1.1 eV off; no alloy or metallic compound was checked, and of magnetic compounds only two oxides, whose O vacancies were 0.3 and 0.9 eV too high."}, "notes": ["It is in a ferromagnetic supercell of 64 atoms that repeats every 10.8 Å.", "In the compound the chemical potential of Mn is at most its element's, and wherever it is lower, the vacancy costs less by as much.", "The values leave out spin–orbit coupling.", "The remaining notes are on the crystal's structure and ground state.", "r²SCAN can give a metal moments that are too large, or that the real one lacks, and can choose the wrong order."], "structure": {"cell": {"a": 6.238}, "sites": [["Mn", "4a", 0, 0, 0], ["Ru", "4c", 0.25, 0.25, 0.25], ["Rh", "4d", 0.75, 0.75, 0.75], ["Sb", "4b", 0.5, 0.5, 0.5]], "relaxed_in": "r²SCAN", "starting_structure": "a calculated one from the Alexandria database"}, "values": {"formation_energy_with_its_atom_put_in_its_element_eV": 0.91, "the_same_with_no_atom_moved_eV": 1.08, "element_as": "antiferromagnetic δ-Mn (space group Im-3m, lower in r²SCAN than its usual form)", "change_of_net_moment_muB": -6.9}, "ground_state": {"method": "r²SCAN", "program": "dft", "energy_above_hull_meV_per_atom": 16, "magnetic_order": "ferromagnetic"}, "notes_on_the_results": {"notes": ["Relaxing moves the nearest atoms: 4 Ru by 0.05 Å outwards; 4 Rh by 0.04 Å outwards; 6 Sb by 0.06 Å inwards.", "A learned potential (PET-OMat) gave DFT its first guess, and found no other low minimum by pushing the atoms around this vacancy."]}, "run_times": {"this_property": ["The learned potential PET-OMat, relaxations of a supercell with a vacancy (63 atoms, 1 defect position): 29 s on 16 vCPUs (AMD EPYC).", "r²SCAN relaxation in a fixed cell, 2 runs (3×3×3 k-mesh, spin-polarised): 49 s (64 atoms, 3 steps) and 83 s (63 atoms, 4 steps) on 16 vCPUs.", "r²SCAN single point, 2 runs (4 atoms, spin-polarised): 10 s (432 k-points) and 12 s (3,456 k-points) on 4 vCPUs.", "r²SCAN single point, 2 runs (63 atoms, spin-polarised): 2.0 min (3×3×3 k-mesh) and 4.3 min (6×6×6 k-mesh) on 16 vCPUs (Intel Xeon).", "Together these used 2.4 vCPU-hours.", "Its runs, timed or not, include those on the perfect crystal, but not any shared ones behind its element's energy."]}}